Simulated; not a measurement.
{"series": "ZrO2 with 2 X on cation sites and 1 uncompensated anion vacancy, in a cell of 32 formula units, stress-free", "what_changes": "the element X", "about": "These values are gathered from the members' own records, and the series may have further members that aren't given here. A pair of members is compared in the methods that have both. The methods disagree on it if two put it in opposite orders, each by more than any stated margin, and it's otherwise too close to tell if one is within that margin. Signs are counted likewise. A percentage is null where the mean size is within the margin. Agreement between methods doesn't show that they're right.", "quantities": [{"quantity": "the monoclinic (P2₁/c) phase's energy over the polar phase's, in meV per formula unit", "methods_and_checks": ["DFT, from structures that the learned potential PET-MAD proposed. Each semilocal functional has its own relaxations, and any other method is a single point on those of r²SCAN+rVV10. The nearest checks against measurements follow, for r²SCAN+rVV10. The tetragonal phase's energy over the monoclinic's at 0 K, against the heats of that change in hot HfO2 and ZrO2: 28% too high on 2 values (mark 30%); the change is 98% off. This missed our marks. Whether the dopants with which one lab found a high remanent polarisation (Y, La, Sr, Ba, Nd, Sm and Er) favour polar over monoclinic HfO2, at 6.25%, more than those with a low one (Al, Ga, In, Mg, Co and Ni): 42 of 42 pairs go the right way. This met our marks. The order within either group wasn't tested. Which way HfO2's phases move with more Y, Sr, Ba, Mg or Ce, against experiment: 5 of 6 go the right way. This met our marks. The wrong one is Mg's."], "members": [{"member": "Si", "r²SCAN+rVV10": -25.4, "r²SCAN": -42.2, "PBEsol": -42.4, "LDA": -33.4, "HSE06": -57.3}, {"member": "Ge", "r²SCAN+rVV10": -29.5, "r²SCAN": -44.3, "PBEsol": -47.2, "LDA": -35.5, "HSE06": -56.6}, {"member": "Sn", "r²SCAN+rVV10": -22.9, "r²SCAN": -37.4, "PBEsol": -39.6, "LDA": -27.6, "HSE06": -48.0}], "agreement": {"margin": 2.0, "all methods": {"on_each_member's_sign": {"agree": 3, "disagree": 0}, "on_each_pair's_order": {"agree": 2, "disagree": 0, "too_close_to_tell": 1}}, "r²SCAN against r²SCAN+rVV10": {"on_each_member's_sign": {"agree": 3, "disagree": 0}, "on_each_pair's_order": {"agree": 3, "disagree": 0}, "mean_difference": -15.4, "mean_absolute_difference_as_percent_of_the_mean_size": 59.3, "mean_absolute_difference_in_changes_between_members_as_percent_of_their_mean_size": 34.8}, "PBEsol against r²SCAN+rVV10": {"on_each_member's_sign": {"agree": 3, "disagree": 0}, "on_each_pair's_order": {"agree": 3, "disagree": 0}, "mean_difference": -17.1, "mean_absolute_difference_as_percent_of_the_mean_size": 66.1, "mean_absolute_difference_in_changes_between_members_as_percent_of_their_mean_size": 15.2}, "LDA against r²SCAN+rVV10": {"on_each_member's_sign": {"agree": 3, "disagree": 0}, "on_each_pair's_order": {"agree": 3, "disagree": 0}, "mean_difference": -6.23, "mean_absolute_difference_as_percent_of_the_mean_size": 24.0, "mean_absolute_difference_in_changes_between_members_as_percent_of_their_mean_size": 50.0}, "HSE06 against r²SCAN+rVV10": {"on_each_member's_sign": {"agree": 3, "disagree": 0}, "on_each_pair's_order": {"agree": 2, "disagree": 0, "too_close_to_tell": 1}, "mean_difference": -28.0, "mean_absolute_difference_as_percent_of_the_mean_size": 108.1, "mean_absolute_difference_in_changes_between_members_as_percent_of_their_mean_size": 103.0}}}, {"quantity": "the tetragonal (P4₂/nmc) phase's energy over the polar phase's, in meV per formula unit", "methods_and_checks": ["DFT, from structures that the learned potential PET-MAD proposed. Each semilocal functional has its own relaxations, and any other method is a single point on those of r²SCAN+rVV10. The nearest checks against measurements follow, for r²SCAN+rVV10. The tetragonal phase's energy over the monoclinic's at 0 K, against the heats of that change in hot HfO2 and ZrO2: 28% too high on 2 values (mark 30%); the change is 98% off. This missed our marks. Whether the dopants with which one lab found a high remanent polarisation (Y, La, Sr, Ba, Nd, Sm and Er) favour polar over monoclinic HfO2, at 6.25%, more than those with a low one (Al, Ga, In, Mg, Co and Ni): 42 of 42 pairs go the right way. This met our marks. The order within either group wasn't tested. Which way HfO2's phases move with more Y, Sr, Ba, Mg or Ce, against experiment: 5 of 6 go the right way. This met our marks. The wrong one is Mg's."], "members": [{"member": "Si", "r²SCAN+rVV10": -37.6, "r²SCAN": -32.2, "PBEsol": -29.5, "LDA": -46.8, "HSE06": -29.1}, {"member": "Ge", "r²SCAN+rVV10": -19.0, "r²SCAN": -13.9, "PBEsol": -13.6, "LDA": -29.6, "HSE06": -11.9}, {"member": "Sn", "r²SCAN+rVV10": 13.6, "r²SCAN": 16.4, "PBEsol": 14.7, "LDA": 1.1, "HSE06": 17.2}], "agreement": {"margin": 2.0, "all methods": {"on_each_member's_sign": {"agree": 2, "disagree": 0, "too_close_to_tell": 1}, "on_each_pair's_order": {"agree": 3, "disagree": 0}}, "r²SCAN against r²SCAN+rVV10": {"on_each_member's_sign": {"agree": 3, "disagree": 0}, "on_each_pair's_order": {"agree": 3, "disagree": 0}, "mean_difference": 4.43, "mean_absolute_difference_as_percent_of_the_mean_size": 18.9, "mean_absolute_difference_in_changes_between_members_as_percent_of_their_mean_size": 5.1}, "PBEsol against r²SCAN+rVV10": {"on_each_member's_sign": {"agree": 3, "disagree": 0}, "on_each_pair's_order": {"agree": 3, "disagree": 0}, "mean_difference": 4.87, "mean_absolute_difference_as_percent_of_the_mean_size": 20.8, "mean_absolute_difference_in_changes_between_members_as_percent_of_their_mean_size": 13.7}, "LDA against r²SCAN+rVV10": {"on_each_member's_sign": {"agree": 2, "disagree": 0, "too_close_to_tell": 1}, "on_each_pair's_order": {"agree": 3, "disagree": 0}, "mean_difference": -10.8, "mean_absolute_difference_as_percent_of_the_mean_size": 46.0, "mean_absolute_difference_in_changes_between_members_as_percent_of_their_mean_size": 6.4}, "HSE06 against r²SCAN+rVV10": {"on_each_member's_sign": {"agree": 3, "disagree": 0}, "on_each_pair's_order": {"agree": 3, "disagree": 0}, "mean_difference": 6.4, "mean_absolute_difference_as_percent_of_the_mean_size": 27.4, "mean_absolute_difference_in_changes_between_members_as_percent_of_their_mean_size": 9.6}}}, {"quantity": "the polar phase's gap, in eV", "methods_and_checks": ["DFT, from structures that the learned potential PET-MAD proposed. Each semilocal functional has its own relaxations, and any other method is a single point on those of r²SCAN+rVV10. The gap counts a defect's level. The nearest checks against measurements follow. The HSE06 gap, against a film of Hf0.5Zr0.5O2: 6% too high on 1 value (mark 10%). This met our marks."], "members": [{"member": "Si", "r²SCAN+rVV10": 1.42, "r²SCAN": 1.45, "PBEsol": 1.04, "LDA": 0.95, "HSE06": 2.09}, {"member": "Ge", "r²SCAN+rVV10": 2.94, "r²SCAN": 2.99, "PBEsol": 2.49, "LDA": 2.42, "HSE06": 3.68}, {"member": "Sn", "r²SCAN+rVV10": 2.76, "r²SCAN": 2.76, "PBEsol": 2.33, "LDA": 2.32, "HSE06": 3.43}], "agreement": {"margin": 0.03, "all methods": {"on_each_member's_sign": {"agree": 3, "disagree": 0}, "on_each_pair's_order": {"agree": 3, "disagree": 0}}, "r²SCAN against r²SCAN+rVV10": {"on_each_member's_sign": {"agree": 3, "disagree": 0}, "on_each_pair's_order": {"agree": 3, "disagree": 0}, "mean_difference": 0.0267, "mean_absolute_difference_as_percent_of_the_mean_size": 1.1, "mean_absolute_difference_in_changes_between_members_as_percent_of_their_mean_size": 3.3}, "PBEsol against r²SCAN+rVV10": {"on_each_member's_sign": {"agree": 3, "disagree": 0}, "on_each_pair's_order": {"agree": 3, "disagree": 0}, "mean_difference": -0.42, "mean_absolute_difference_as_percent_of_the_mean_size": 17.7, "mean_absolute_difference_in_changes_between_members_as_percent_of_their_mean_size": 4.6}, "LDA against r²SCAN+rVV10": {"on_each_member's_sign": {"agree": 3, "disagree": 0}, "on_each_pair's_order": {"agree": 3, "disagree": 0}, "mean_difference": -0.477, "mean_absolute_difference_as_percent_of_the_mean_size": 20.1, "mean_absolute_difference_in_changes_between_members_as_percent_of_their_mean_size": 5.3}, "HSE06 against r²SCAN+rVV10": {"on_each_member's_sign": {"agree": 3, "disagree": 0}, "on_each_pair's_order": {"agree": 3, "disagree": 0}, "mean_difference": 0.693, "mean_absolute_difference_as_percent_of_the_mean_size": 29.2, "mean_absolute_difference_in_changes_between_members_as_percent_of_their_mean_size": 4.6}}}, {"quantity": "the barrier to uniform reversal by the tetragonal structure, in meV per formula unit", "methods_and_checks": ["DFT, from structures that the learned potential PET-MAD proposed. Each semilocal functional has its own relaxations, and any other method is a single point on those of r²SCAN+rVV10. A barrier is its top over the starting state, so it leaves out the larger climb from any lower structure on the way. Barriers have no measured values. The nearest checks against measurements follow, for r²SCAN+rVV10. The steepest slope of a uniform reversal's energy against its polarisation, on the route where it's least, against the coercive fields along c of (111) HfO2 films with Ce, Y or Zr: 7.7 times as large on 5 values (mark 50%). This missed our marks. Films switch by nuclei and moving walls."], "members": [{"member": "Si", "note": "Its own record lists a doubt. In r²SCAN+rVV10 the band by the tetragonal structure passes through a structure 30 meV per formula unit below both polar states. The barrier that is given counts from the start, and the climb out of that structure is larger.", "r²SCAN+rVV10": 22.3, "r²SCAN": 20.0, "PBEsol": 26.4, "LDA": 27.7, "HSE06": 20.6}, {"member": "Ge", "note": "Its own record lists a doubt. In LDA the band by the tetragonal structure settled on another way than in r²SCAN+rVV10, so its top (32.8 meV per formula unit) isn't counted as this route's barrier.", "r²SCAN+rVV10": 22.5, "r²SCAN": 21.3, "PBEsol": 25.4, "HSE06": 21.9}, {"member": "Sn", "r²SCAN+rVV10": 39.3, "r²SCAN": 37.6, "PBEsol": 38.4, "LDA": 37.3, "HSE06": 37.0}], "agreement": {"margin": 2.0, "all methods": {"on_each_member's_sign": {"agree": 3, "disagree": 0}, "on_each_pair's_order": {"agree": 2, "disagree": 0, "too_close_to_tell": 1}}, "r²SCAN against r²SCAN+rVV10": {"on_each_member's_sign": {"agree": 3, "disagree": 0}, "on_each_pair's_order": {"agree": 2, "disagree": 0, "too_close_to_tell": 1}, "mean_difference": -1.73, "mean_absolute_difference_as_percent_of_the_mean_size": 6.2, "mean_absolute_difference_in_changes_between_members_as_percent_of_their_mean_size": 6.5}, "PBEsol against r²SCAN+rVV10": {"on_each_member's_sign": {"agree": 3, "disagree": 0}, "on_each_pair's_order": {"agree": 2, "disagree": 0, "too_close_to_tell": 1}, "mean_difference": 2.03, "mean_absolute_difference_as_percent_of_the_mean_size": 9.4, "mean_absolute_difference_in_changes_between_members_as_percent_of_their_mean_size": 29.4}, "HSE06 against r²SCAN+rVV10": {"on_each_member's_sign": {"agree": 3, "disagree": 0}, "on_each_pair's_order": {"agree": 2, "disagree": 0, "too_close_to_tell": 1}, "mean_difference": -1.53, "mean_absolute_difference_as_percent_of_the_mean_size": 5.5, "mean_absolute_difference_in_changes_between_members_as_percent_of_their_mean_size": 10.0}, "LDA against r²SCAN+rVV10": {"on_each_member's_sign": {"agree": 2, "disagree": 0}, "on_each_pair's_order": {"agree": 1, "disagree": 0}, "mean_difference": 1.7, "mean_absolute_difference_as_percent_of_the_mean_size": 12.0, "mean_absolute_difference_in_changes_between_members_as_percent_of_their_mean_size": 43.5}}}, {"quantity": "the barrier to uniform reversal across the cation planes, in meV per formula unit", "methods_and_checks": ["DFT, from structures that the learned potential PET-MAD proposed. Each semilocal functional has its own relaxations, and any other method is a single point on those of r²SCAN+rVV10. A barrier is its top over the starting state, so it leaves out the larger climb from any lower structure on the way. Barriers have no measured values. The nearest checks against measurements follow, for r²SCAN+rVV10. The steepest slope of a uniform reversal's energy against its polarisation, on the route where it's least, against the coercive fields along c of (111) HfO2 films with Ce, Y or Zr: 7.7 times as large on 5 values (mark 50%). This missed our marks. Films switch by nuclei and moving walls."], "members": [{"member": "Si", "r²SCAN+rVV10": 155.5, "r²SCAN": 167.0, "PBEsol": 149.2, "LDA": 143.1, "HSE06": 184.2}, {"member": "Ge", "r²SCAN+rVV10": 131.0, "r²SCAN": 143.6, "PBEsol": 132.0, "LDA": 127.4, "HSE06": 163.2}, {"member": "Sn", "r²SCAN+rVV10": 121.3, "r²SCAN": 134.6, "PBEsol": 126.0, "LDA": 121.6, "HSE06": 154.8}], "agreement": {"margin": 2.0, "all methods": {"on_each_member's_sign": {"agree": 3, "disagree": 0}, "on_each_pair's_order": {"agree": 3, "disagree": 0}}, "r²SCAN against r²SCAN+rVV10": {"on_each_member's_sign": {"agree": 3, "disagree": 0}, "on_each_pair's_order": {"agree": 3, "disagree": 0}, "mean_difference": 12.5, "mean_absolute_difference_as_percent_of_the_mean_size": 9.2, "mean_absolute_difference_in_changes_between_members_as_percent_of_their_mean_size": 5.3}, "PBEsol against r²SCAN+rVV10": {"on_each_member's_sign": {"agree": 3, "disagree": 0}, "on_each_pair's_order": {"agree": 3, "disagree": 0}, "mean_difference": -0.2, "mean_absolute_difference_as_percent_of_the_mean_size": 2.9, "mean_absolute_difference_in_changes_between_members_as_percent_of_their_mean_size": 32.2}, "LDA against r²SCAN+rVV10": {"on_each_member's_sign": {"agree": 3, "disagree": 0}, "on_each_pair's_order": {"agree": 3, "disagree": 0}, "mean_difference": -5.23, "mean_absolute_difference_as_percent_of_the_mean_size": 4.0, "mean_absolute_difference_in_changes_between_members_as_percent_of_their_mean_size": 37.1}, "HSE06 against r²SCAN+rVV10": {"on_each_member's_sign": {"agree": 3, "disagree": 0}, "on_each_pair's_order": {"agree": 3, "disagree": 0}, "mean_difference": 31.5, "mean_absolute_difference_as_percent_of_the_mean_size": 23.1, "mean_absolute_difference_in_changes_between_members_as_percent_of_their_mean_size": 14.0}}}, {"quantity": "the barrier on the lowest free path found, in meV per formula unit", "methods_and_checks": ["DFT, from structures that the learned potential PET-MAD proposed. Each semilocal functional has its own relaxations, and any other method is a single point on those of r²SCAN+rVV10. A barrier is its top over the starting state, so it leaves out the larger climb from any lower structure on the way. On a free path the rows of atoms needn't reverse in step, so its barrier depends on the cell's size. The main method is r²SCAN+rVV10. The other methods have only the saddle that is highest in the main one. Barriers have no measured values. The nearest checks against measurements follow, for r²SCAN+rVV10. The steepest slope of a uniform reversal's energy against its polarisation, on the route where it's least, against the coercive fields along c of (111) HfO2 films with Ce, Y or Zr: 7.7 times as large on 5 values (mark 50%). This missed our marks. Films switch by nuclei and moving walls."], "members": [{"member": "Si", "note": "No value, for a reason that its own record gives."}, {"member": "Ge", "note": "Its rows are in step at its top.", "r²SCAN+rVV10": 21.4, "r²SCAN": 19.9, "PBEsol": 23.5, "LDA": 22.9, "HSE06": 19.6}, {"member": "Sn", "r²SCAN+rVV10": 33.7, "r²SCAN": 32.5, "PBEsol": 33.2, "LDA": 30.7, "HSE06": 31.8}], "agreement": {"margin": 2.0, "all methods": {"on_each_member's_sign": {"agree": 2, "disagree": 0}, "on_each_pair's_order": {"agree": 1, "disagree": 0}}, "r²SCAN against r²SCAN+rVV10": {"on_each_member's_sign": {"agree": 2, "disagree": 0}, "on_each_pair's_order": {"agree": 1, "disagree": 0}, "mean_difference": -1.35, "mean_absolute_difference_as_percent_of_the_mean_size": 4.9, "mean_absolute_difference_in_changes_between_members_as_percent_of_their_mean_size": 2.4}, "PBEsol against r²SCAN+rVV10": {"on_each_member's_sign": {"agree": 2, "disagree": 0}, "on_each_pair's_order": {"agree": 1, "disagree": 0}, "mean_difference": 0.8, "mean_absolute_difference_as_percent_of_the_mean_size": 4.7, "mean_absolute_difference_in_changes_between_members_as_percent_of_their_mean_size": 21.1}, "LDA against r²SCAN+rVV10": {"on_each_member's_sign": {"agree": 2, "disagree": 0}, "on_each_pair's_order": {"agree": 1, "disagree": 0}, "mean_difference": -0.75, "mean_absolute_difference_as_percent_of_the_mean_size": 8.2, "mean_absolute_difference_in_changes_between_members_as_percent_of_their_mean_size": 36.6}, "HSE06 against r²SCAN+rVV10": {"on_each_member's_sign": {"agree": 2, "disagree": 0}, "on_each_pair's_order": {"agree": 1, "disagree": 0}, "mean_difference": -1.85, "mean_absolute_difference_as_percent_of_the_mean_size": 6.7, "mean_absolute_difference_in_changes_between_members_as_percent_of_their_mean_size": 0.8}}}, {"quantity": "the polarisation that reverses by the tetragonal structure, in μC/cm²", "methods_and_checks": ["DFT, from structures that the learned potential PET-MAD proposed. Each semilocal functional has its own relaxations, and any other method is a single point on those of r²SCAN+rVV10. The nearest checks against measurements follow, for r²SCAN+rVV10. The polarisation by the tetragonal route, against spontaneous ones inferred from Y-doped HfO2 films: 12% off on 3 values (mark 20%). This met our marks. That polarisation, against √3 times the remanent one of (111) HfO2 films with Ce, Y or Zr: 2.1 times as large on 5 values (mark 20%); the changes are 46% off; 2 of 2 go the right way. This missed our marks. A remanent value counts only the part of a film that is polar and switches."], "members": [{"member": "Si", "r²SCAN+rVV10": 42.5, "r²SCAN": 40.2, "PBEsol": 45.3, "LDA": 47.7}, {"member": "Ge", "r²SCAN+rVV10": 41.2, "r²SCAN": 38.7, "PBEsol": 43.6, "LDA": 45.7}, {"member": "Sn", "r²SCAN+rVV10": 47.7, "r²SCAN": 44.8, "PBEsol": 48.4, "LDA": 50.7}], "agreement": {"margin": 0.3, "all methods": {"on_each_member's_sign": {"agree": 3, "disagree": 0}, "on_each_pair's_order": {"agree": 3, "disagree": 0}}, "r²SCAN against r²SCAN+rVV10": {"on_each_member's_sign": {"agree": 3, "disagree": 0}, "on_each_pair's_order": {"agree": 3, "disagree": 0}, "mean_difference": -2.57, "mean_absolute_difference_as_percent_of_the_mean_size": 5.9, "mean_absolute_difference_in_changes_between_members_as_percent_of_their_mean_size": 9.2}, "PBEsol against r²SCAN+rVV10": {"on_each_member's_sign": {"agree": 3, "disagree": 0}, "on_each_pair's_order": {"agree": 3, "disagree": 0}, "mean_difference": 1.97, "mean_absolute_difference_as_percent_of_the_mean_size": 4.5, "mean_absolute_difference_in_changes_between_members_as_percent_of_their_mean_size": 32.3}, "LDA against r²SCAN+rVV10": {"on_each_member's_sign": {"agree": 3, "disagree": 0}, "on_each_pair's_order": {"agree": 3, "disagree": 0}, "mean_difference": 4.23, "mean_absolute_difference_as_percent_of_the_mean_size": 9.7, "mean_absolute_difference_in_changes_between_members_as_percent_of_their_mean_size": 33.8}}}, {"quantity": "the polarisation that reverses across the cation planes, in μC/cm²", "methods_and_checks": ["DFT, from structures that the learned potential PET-MAD proposed. Each semilocal functional has its own relaxations, and any other method is a single point on those of r²SCAN+rVV10. The nearest checks against measurements follow, for r²SCAN+rVV10. The polarisation by the tetragonal route, against spontaneous ones inferred from Y-doped HfO2 films: 12% off on 3 values (mark 20%). This met our marks. That polarisation, against √3 times the remanent one of (111) HfO2 films with Ce, Y or Zr: 2.1 times as large on 5 values (mark 20%); the changes are 46% off; 2 of 2 go the right way. This missed our marks. A remanent value counts only the part of a film that is polar and switches."], "members": [{"member": "Si", "r²SCAN+rVV10": 76.5, "r²SCAN": 78.0, "PBEsol": 75.6, "LDA": 75.4}, {"member": "Ge", "r²SCAN+rVV10": 72.4, "r²SCAN": 74.0, "PBEsol": 71.5, "LDA": 71.3}, {"member": "Sn", "r²SCAN+rVV10": 67.2, "r²SCAN": 69.1, "PBEsol": 66.8, "LDA": 66.3}], "agreement": {"margin": 0.3, "all methods": {"on_each_member's_sign": {"agree": 3, "disagree": 0}, "on_each_pair's_order": {"agree": 3, "disagree": 0}}, "r²SCAN against r²SCAN+rVV10": {"on_each_member's_sign": {"agree": 3, "disagree": 0}, "on_each_pair's_order": {"agree": 3, "disagree": 0}, "mean_difference": 1.67, "mean_absolute_difference_as_percent_of_the_mean_size": 2.3, "mean_absolute_difference_in_changes_between_members_as_percent_of_their_mean_size": 4.3}, "PBEsol against r²SCAN+rVV10": {"on_each_member's_sign": {"agree": 3, "disagree": 0}, "on_each_pair's_order": {"agree": 3, "disagree": 0}, "mean_difference": -0.733, "mean_absolute_difference_as_percent_of_the_mean_size": 1.0, "mean_absolute_difference_in_changes_between_members_as_percent_of_their_mean_size": 5.4}, "LDA against r²SCAN+rVV10": {"on_each_member's_sign": {"agree": 3, "disagree": 0}, "on_each_pair's_order": {"agree": 3, "disagree": 0}, "mean_difference": -1.03, "mean_absolute_difference_as_percent_of_the_mean_size": 1.4, "mean_absolute_difference_in_changes_between_members_as_percent_of_their_mean_size": 2.2}}}]}